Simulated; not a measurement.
{"formula": "AlOF", "space_group": "P2_1/c", "property": "band gap", "method": {"name": "HSE06, without phonons or spin–orbit coupling, but for the values that name the coupling", "program": "dft"}, "notes": ["HSE06's band edges were sought on its k-mesh, at points where the ground state's bands lie at or near their edges, and where its own levels pointed to a narrower gap. So a place that symmetry doesn't fix is usually taken from those bands, and is only rough.", "Coordinates of k are in the reciprocal axes of the conventional cell."], "caution": "The crystal's structure or ground state is in some doubt; see the notes after the results.", "structure": {"cell": {"a": 4.751, "b": 4.591, "c": 5.987, "beta": 103.58}, "sites": [["Al", "4e", 0.2065, 0.1022, 0.1821], ["O", "4e", 0.0868, 0.1764, 0.8817], ["F", "4e", 0.4634, 0.666, 0.8085]], "relaxed_in": "r²SCAN", "starting_structure": "a calculated one from the Alexandria database"}, "values": {"band_gap_eV": 7.15, "gap_type": "indirect, but nearly direct", "valence_top_at": "near k = (0, 0.22, 0)", "conduction_bottom_at": "Γ", "least_direct_gap_eV": 7.17, "least_direct_gap_at": "Γ", "band_gap_with_spin_orbit_eV": 7.15}, "ground_state": {"method": "r²SCAN", "program": "dft", "energy_above_hull_meV_per_atom": 59, "band_gap_eV": 6.0, "magnetic_order": "none"}, "notes_on_the_results": {"notes": ["Spin–orbit coupling doesn't change the gap in r²SCAN on this structure, and so is taken not to change HSE06's.", "The remaining notes are on the crystal's structure and ground state.", "Another structure of this formula, one from the Materials Project in space group Pnma, lies 25 meV per atom below the crystal."], "on_the_method": {"known_error": "In our tests on 19 crystals other than halides to which it gave over 6 eV, HSE06 missed the measured gap, mostly an edge of absorption, by 0.65 eV on average, and was usually too narrow."}}, "run_times": {"this_property": ["HSE06 single point with band energies (12 atoms, 40 k-points, bands at 5 k-points): 9 s on 16 vCPUs (AMD EPYC).", "r²SCAN+SOC single point with band energies (12 atoms, 72 k-points, with a search for the band edges over many further k-points): 7 s on 16 vCPUs (AMD EPYC).", "Together these used 4.3 vCPU-minutes.", "Of these, the runs added for a study of the band edges with spin–orbit coupling (methods run: r²SCAN+SOC) used 1.9 vCPU-minutes.", "A calculation may also rest on runs that weren't added for it."]}}